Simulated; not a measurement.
{"formula": "Ba3Au3In", "space_group": "C2/m", "property": "relaxed structure and formation energy", "method": {"name": "r²SCAN", "program": "dft", "known_error": "On alloys and other crystals with few anions or none in our tests, it missed measured formation enthalpies by 0.05 eV per atom and volumes by 1.5% on average. Its competing phases and elements may have used any of our builds. Put on one zero, their energies agreed within 0.13 meV per atom in nine of ten, but about one magnetic run in fifty ended in another state."}, "notes": ["A learned potential took the relaxation's first steps, and DFT finished it. No distortion of lower symmetry was looked for, except any that an order of spins or orbitals brings, so the crystal may be unstable against one.", "The values with spin–orbit coupling rest on a further run, with no atom moved. All the others leave it out.", "The hull is built from a list of measured and predicted phases of these elements, in the same method. Most of those were relaxed by a learned potential and then loosely by DFT, which in a few left the potential's cell as it was.", "In our tests the cohesive energies of 22 transition metals missed by 0.4 eV per atom on average, and a compound carries its elements' errors in proportion.", "The states at the Fermi level are averaged over about 0.1 eV.", "A label such as Ba1 counts that element's sites, in the structure's order.", "The formation energy is relative to bcc Ba, fcc Au and tetragonal In."], "values": {"formation_energy_eV_per_atom": -0.729, "energy_above_hull_meV_per_atom": 37, "cohesive_energy_eV_per_atom": 3.41, "band_gap_eV": 0.0, "states_at_fermi_level_per_eV_per_atom": 0.61, "unenhanced_sommerfeld_coefficient_mJ_per_K2_per_mol_of_atoms": 1.43, "density_g_per_cm3": 8.16, "volume_Å3_per_atom": 32.48, "magnetic_order": "none", "formation_energy_with_spin_orbit_eV_per_atom": -0.726, "band_gap_with_spin_orbit_eV": 0.0, "states_at_fermi_level_with_spin_orbit_per_eV_per_atom": 0.61, "dimensions_of_bonding": 3, "is_polar": false, "nearest_neighbours_Å": {"Au–In": 2.79, "Au–Au": 3.0, "Ba–Au": 3.37}, "neighbours": {"Ba1": "6 Au (2 at 3.40, 2 at 3.42 and 2 at 3.45 Å), 4 In (2 at 3.60, 1 at 3.71 and 1 at 3.72 Å) and 4 Ba (1 at 4.14, 1 at 4.16 and 2 at 4.31 Å)", "Ba2": "7 Au at 3.37 to 3.67 Å", "Ba3": "6 Au at 3.41 to 3.67 Å, 2 In at 3.74 Å and 4 Ba (1 at 4.16, 1 at 4.23 and 2 at 4.31 Å)", "Au1": "3 In (2 at 2.79 and 1 at 2.90 Å), 1 Au at 3.00 Å and 5 Ba (2 at 3.42, 2 at 3.45 and 1 at 3.59 Å)", "Au2": "2 Au at 3.03 and 3.13 Å and 7 Ba at 3.40 to 3.67 Å", "Au3": "1 Au at 3.03 Å, 7 Ba at 3.37 to 3.67 Å and 1 In at 3.52 Å", "In": "4 Au (2 at 2.79, 1 at 2.90 and 1 at 3.52 Å), 2 In at 3.55 Å and 6 Ba at 3.60 to 3.74 Å"}, "lowest_mixture_of_other_formulas": [{"formula": "BaAu", "space_group": "Pnma", "share_of_atoms": 0.5, "formation_energy_eV_per_atom": -0.789, "structure_is_from": "the Materials Project"}, {"formula": "Ba3Au5", "space_group": "Cmcm", "share_of_atoms": 0.286, "formation_energy_eV_per_atom": -0.81, "structure_is_by_analogy": true}, {"formula": "BaIn2", "space_group": "Imma", "share_of_atoms": 0.214, "formation_energy_eV_per_atom": -0.655, "structure_is_from": "the Materials Project"}], "energy_above_that_mixture_meV_per_atom": 37}, "structure": {"cell": {"a": 12.742, "b": 4.588, "c": 16.439, "beta": 108.84}, "sites": [["Ba", "4i", 0.0174, 0, 0.379], ["Ba", "4i", 0.104, 0, 0.9249], ["Ba", "4i", 0.2317, 0, 0.2341], ["Au", "4i", 0.376, 0, 0.4613], ["Au", "4i", 0.3904, 0, 0.9215], ["Au", "4i", 0.4832, 0, 0.7735], ["In", "4i", 0.2543, 0, 0.5833]], "relaxed_in": "r²SCAN", "before_relaxation": {"source": "a calculated one from the Alexandria database", "space_group": "C2/m", "cell": {"a": 12.839, "b": 4.639, "c": 16.591, "beta": 109.41}, "sites": [["Ba", "4i", 0.0182, 0, 0.3805], ["Ba", "4i", 0.1027, 0, 0.9238], ["Ba", "4i", 0.2353, 0, 0.2326], ["Au", "4i", 0.3749, 0, 0.4593], ["Au", "4i", 0.3891, 0, 0.9222], ["Au", "4i", 0.474, 0, 0.7696], ["In", "4i", 0.2576, 0, 0.5868]]}}, "notes_on_the_results": {"notes": ["Another structure of this formula, one built by analogy with a form of Ca₃Au₃In, in space group Pnma, lies 18 meV per atom below the crystal. That structure has a formation energy of −0.747 eV per atom and 31.5 Å³ per atom, and is listed with 28 atoms in its primitive cell. On its own mesh of k-points, that structure's gap is zero in r²SCAN.", "No lower state came from starting with parallel or opposed spins."]}, "run_times": {"relaxation_and_ground_state": ["The learned potential PET-MAD, first guess at the structure, which DFT may not use (14 atoms): 13 s on 4 vCPUs (Intel Xeon).", "r²SCAN single point, 2 runs (14 atoms): 28 s (80 k-points, light settings) and 32 s (25 k-points, spin-polarised) on 4 vCPUs (Intel Xeon).", "r²SCAN single point, 11 runs: from 14 s (14 atoms, 80 k-points, spin-polarised, light settings) to 62 s (28 atoms, 48 k-points, spin-polarised, light settings) on 16 vCPUs (Intel Xeon), summing to 4.7 min.", "r²SCAN relaxation (14 atoms, 108 k-points, 6 steps): 26 s on 16 vCPUs (Intel Xeon).", "r²SCAN single point with band energies (14 atoms, 108 k-points, bands at 168 k-points): 60 s on 16 vCPUs (Intel Xeon).", "r²SCAN single point with density of states (14 atoms, 54 k-points, 432-point k-mesh for the density of states): 36 s on 16 vCPUs (Intel Xeon).", "r²SCAN+SOC single point with density of states (14 atoms, 54 k-points, 432-point k-mesh for the density of states): 1.8 min on 16 vCPUs (Intel Xeon).", "Together these used 2.4 vCPU-hours."]}}